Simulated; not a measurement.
{"title": "Selective deposition: the packing of a layer of EtI [iodoethane] on bare W(110)", "series": [{"series": "Selective deposition: a layer of EtI [iodoethane] on each surface", "what_changes": "the surface"}, {"series": "Selective deposition: a layer of each inhibitor on bare W(110)", "what_changes": "the inhibitor"}], "layer": "a layer of C₂H₄ and I from EtI, held by C–W bonds", "equation": "EtI → C₂H₄* + I* + ½ H₂", "notation": "A star marks what is bound to the surface. The bonds to the face that are named or listed are only those of each molecule's largest fragment.", "method": {"slab": "The slab was cut from the bulk crystal, with 4 atomic layers. The lowest 2 are held at the bulk's places. Its pattern was then repeated in a wider cell. For this record DFT relaxed all but the 42 held atoms of the slab's 84 (W₈₄), in a periodic cell of 12.94 by 12.94 Å at 118° (1.48 nm²) that is 22.5 Å high.", "dft": "Plane-wave PAW DFT, with a cutoff of 510 eV (around which the plane waves fade out), a 2×2 mesh of k-points shifted from Γ by 0.5 and 0.5 of a step, Gaussian smearing of 0.2 eV and a dipole correction. Each gas is one molecule in a box, at the same cutoff. Structures were converged on r²SCAN+rVV10's own forces, nearly always to 0.04 eV/Å, and to 0.1 unless a doubt says otherwise, by our optimiser, in which a learned potential only chooses the next point. Each energy is then a single point with a search for lower electronic states, magnetic ones included. The values in optB88-vdW, rev-vdW-DF2 and RPBE are such single points on r²SCAN+rVV10's structures, and not those methods' own minima or saddles. RPBE has no dispersion term, so can put a state that dispersion binds, as it does a large adsorbed molecule, far too high.", "form": "Its form is the product of a first reaction on the clean face: scission of its C–I bond, in whose relaxed product other bonds changed too (C–H parted). Our rule on r²SCAN+rVV10's rates picked it as the likeliest to last, of the forms that were calculated. The hydrogen that it leaves on the face is taken to go as H₂, with no barrier calculated. The fragment may well go on to lose more, which this layer leaves out.", "search": "Molecules were added one at a time, from 501 starts in all, which the potential PET-MAD (PET-MAD-S 1.6, learned from r²SCAN without spin), with D3(BJ) added, relaxed and ranked. The molecules could change their sites, and evenly spaced starts were tried too. The best were also annealed from 450 K with a second learned potential. At each listed coverage DFT took a few steps from the best few of each search, and relaxed the lowest. A lower packing may exist.", "lower_forms": "In r²SCAN+rVV10, the search for a precursor's reactions on this layer found the layer with a hole 0.27 eV lower. DFT relaxed each such form, in which molecules or protons have moved. The energies below are the lowest forms', but the structures, their other properties and the run times are the first search's. RPBE wasn't run on all those forms, so some energies lack it."}, "known_errors": ["This method's transition states missed our check against measurements: r²SCAN+rVV10 put 18 of 19, mostly of small molecules on silicon and metals, lower against the gas than experiments do, and was off by 0.38 eV on average (76% of their mean size, or 3.7 decades in a rate at 250 °C), and rev-vdW-DF2 by 0.30 eV (59%). A second check judged r²SCAN+rVV10's mean errors by pass marks that we fixed beforehand. Its measurements are mostly of small molecules, and its desorptions mostly of weakly bound ones, near 200 K. The 55 free-energy barriers to desorption from metals were 22% off, mostly too high, which passes, but is no better than guessing one value for all (rev-vdW-DF2 was 30% off, mostly too low, and misses). Without Au and Ag r²SCAN+rVV10's error is 32%, which would miss. The 31 on bare oxides and graphite were 18% off, which passes (rev-vdW-DF2 was 29% off, and misses). The 20 prefactors of desorption were 1.5 decades off, mostly too high, which only just passes, but is no better than guessing one value for all. The 16 free-energy barriers to a first reaction on metals were 26% off, mostly too low, which misses (rev-vdW-DF2 was 26% off, mostly too low, and misses). The 14 free-energy barriers to a layer's decomposition on metals were 51% off, mostly too high, which misses, and is no better than guessing one value for all (rev-vdW-DF2 was 50% off, and misses). The worst was four times too high, in a perfect layer that left its fragments no free site, and 3 more layers gave no value. The 10 chances that a precursor reacts at a collision were 4.2 decades off, too high in 8, which misses, and is no better than guessing one value for all (rev-vdW-DF2 was 4.0 decades off, too high in 8, and misses). About half of those references are our estimates from the dose that saturates a face, whereas the calculation is for its best site. The 12 chances that H₂ or CH₄ reacts at a collision with a metal were 1.6 decades off, too high in 12, which passes (rev-vdW-DF2 was 1.0 decades off, too high in 10, and passes). The 43 full layers' densities were 27% off, which misses. On metals the outcome was right for 42 of 43 molecules that react on heating, and 18 of 27 that leave whole, which misses. Another 5 of its slowest cases hadn't ended. No rate was checked for a precursor of Mo, Ru or Hf, on a native oxide, or for any precursor on a layer.", "Of 30 random early layers that were searched again, twice as hard and from another seed, 28 (nine on conductors) were compared in r²SCAN+rVV10, as the other two had since been given another form. The full layer's count changed in 10 (36%), by one molecule in seven and by two in three, so its density is rough. At the same coverage the mean energy of adding moved by 0.05 eV on average (4% of its mean size), either way. The first molecule's moved by over 0.1 eV in five, and by 0.69 eV (32%) at most.", "Every molecule takes one form, that of the first on the clean face, and counts only if it lies about as close to the face as that. Later reactions, such as further bonds to the face or cross-links, are left out, as are the barriers to adding each molecule. The cell holds a whole number of molecules, so the density comes in steps of 0.67 per nm². A real layer has disorder and gaps that so small a cell can't show.", "Energies are electronic ones, extrapolated to no smearing, with no zero-point, thermal or entropy terms and no spin–orbit coupling. They hold for this slab and coverage, and the slab's size wasn't varied for this case.", "These are calculated steps on ideal slabs, and no forecast of whether or where a film grows, even where the methods agree. A rule that we built on such steps called 22 of 50 published cases of selective deposition rightly (44%), where always saying “no selectivity” gets 25."], "doubts": ["Some of these results are doubtful; see the notes after them."], "coverages": {"about": "An energy of adding is the equation's, for each molecule that was added since the row before, and is negative where that is favourable. Heights are those of each molecule's top atom above the clean face's four highest heavy atoms. The hidden share and the widest opening (a circle's diameter) are of the molecules' van der Waals spheres, seen from straight above. The spacing is the mean distance to the nearest molecule's foot. Charges are Bader's, for each molecule's largest fragment. All but the energies are r²SCAN+rVV10's.", "in_order": [{"molecules": 0, "per_nm2": 0.0, "dipole_e_Å": 0.07, "work_function_eV": 4.96}, {"molecules": 1, "per_nm2": 0.7, "energy_of_adding_eV": {"r²SCAN+rVV10": -3.46, "rev-vdW-DF2": -3.06, "optB88-vdW": -2.9, "RPBE": -1.79}, "bonds_to_the_face": {"C–W": {"for_each_molecule": 5.0, "mean_Å": 2.37}}, "heights_Å": [2.7], "spacing_Å": 12.9, "hidden_share": 0.21, "widest_opening_Å": 9.1, "charge_e": -0.89, "dipole_e_Å": 0.53, "work_function_eV": 4.39}, {"molecules": 2, "per_nm2": 1.3, "bonds_to_the_face": {"C–W": {"for_each_molecule": 4.5, "mean_Å": 2.35}}, "heights_Å": [2.7, 2.7], "spacing_Å": 4.9, "hidden_share": 0.42, "widest_opening_Å": 5.3, "charge_e": -0.83, "dipole_e_Å": 0.87, "work_function_eV": 3.97}, {"molecules": 3, "per_nm2": 2.0, "bonds_to_the_face": {"C–W": {"for_each_molecule": 4.0, "mean_Å": 2.33}}, "heights_Å": [2.7, 2.7, 2.7], "spacing_Å": 4.8, "hidden_share": 0.62, "widest_opening_Å": 3.8, "charge_e": -0.76, "dipole_e_Å": 1.04, "work_function_eV": 3.78}, {"molecules": 4, "per_nm2": 2.7, "is": "the full layer", "bonds_to_the_face": {"C–W": {"for_each_molecule": 4.0, "mean_Å": 2.34}}, "heights_Å": [2.6, 2.6, 2.7, 2.9], "spacing_Å": 4.4, "hidden_share": 0.81, "widest_opening_Å": 1.7, "charge_e": -0.76, "dipole_e_Å": 1.07, "work_function_eV": 3.75}, {"molecules": 5, "per_nm2": 3.4, "is": "one more than the full layer", "bonds_to_the_face": {"C–W": {"for_each_molecule": 4.0, "mean_Å": 2.34}}, "heights_Å": [2.7, 2.7, 2.8, 2.9, 2.9], "spacing_Å": 4.1, "hidden_share": 0.93, "widest_opening_Å": 1.2, "charge_e": -0.77, "dipole_e_Å": 0.8, "work_function_eV": 4.08}]}, "full_layer": {"criterion": "By our own criterion the layer is full once further molecules would each gain over 1.7 eV less than the first, on average. That is, roughly and within bounds of our own, how much more weakly a molecule could bind and still be taken up and stay at 200 °C.", "molecules": 4, "per_nm2": 2.7, "count_by_each_method_among_the_listed_coverages": {"r²SCAN+rVV10": 4, "rev-vdW-DF2": 4, "optB88-vdW": 4, "RPBE": 4}}, "values": [{"quantity": "the energy of adding the first molecule", "eV": {"r²SCAN+rVV10": -3.46, "rev-vdW-DF2": -3.06, "optB88-vdW": -2.9, "RPBE": -1.79}, "agreement": "The slab's 3 methods with dispersion agree on the sign, and span 0.56 eV, or 16% of r²SCAN+rVV10's value. RPBE, without dispersion, has the same sign as r²SCAN+rVV10."}, {"quantity": "the mean energy of adding a molecule, up to the full layer", "eV": {"r²SCAN+rVV10": -3.14, "rev-vdW-DF2": -2.81, "optB88-vdW": -2.69, "RPBE": -1.44}, "agreement": "The slab's 3 methods with dispersion agree on the sign, and span 0.45 eV, or 14% of r²SCAN+rVV10's value. RPBE, without dispersion, has the same sign as r²SCAN+rVV10."}], "notes": ["On a 3×3 mesh of k-points, r²SCAN+rVV10 moves the first molecule's energy by -0.12 eV (4%).", "On a 3×3 mesh of k-points, r²SCAN+rVV10 moves the full layer's mean energy by -0.03 eV (1%)."], "structure": {"about": "The full layer as r²SCAN+rVV10 relaxed it, in Å, without the hydrogens on carbon. The vacuum lies along +z.", "cell_in_the_plane": [[12.94, 0.0], [-5.99, 11.47]], "molecules": ["C 7.49 4.66 14.57; C 8.71 3.85 14.60; I 8.47 9.12 15.19", "C 3.44 7.08 14.58; C 4.68 6.29 14.57; I 7.02 -0.99 14.97", "C 4.42 11.78 14.57; C 5.64 10.97 14.58; I 3.98 1.05 14.97", "C 0.00 2.65 14.92; C 0.74 3.84 14.43; I 11.56 6.91 15.02"], "atoms_of_the_face_that_they_are_bonded_to": "W 2.30 3.87 12.61; W 2.15 6.58 12.62; W -0.57 8.20 12.66; W -0.81 10.90 12.75; W 5.02 2.25 12.66; W 4.76 4.90 12.63; W 4.62 7.62 12.75; W 1.93 9.30 12.59; W 7.71 0.58 12.63; W 7.54 3.29 12.76; W 7.40 6.00 12.61; W 4.47 10.41 12.74; W 10.24 1.61 12.61; W 10.02 4.32 12.63; W -3.06 7.04 12.62; W 7.16 8.67 12.66; W 0.01 0.02 12.61; W -0.21 2.70 12.73; W -0.36 5.44 12.73; W -3.30 9.82 12.68; W 2.47 1.06 12.60"}, "notes_on_the_results": {"doubts": ["A lone molecule's first product reacted further as DFT relaxed it, and the layer is of what it became. In a crowded layer that might not happen."]}, "run_times": ["search for a layer's packing with the learned potential PET-MAD and D3(BJ), 6 runs (91 to 126 atoms): 135 to 397 s each on 32 vCPUs (AMD EPYC).", "r²SCAN+rVV10 relaxation, with the learned potential PET-MAD choosing the steps, 3 runs (84 to 105 atoms): 98 to 196 s each on 16 vCPUs (AMD EPYC).", "r²SCAN+rVV10 single point, with a search for lower electronic states, 11 runs (84 to 119 atoms): 609 to 2,839 s each on 16 vCPUs (AMD EPYC, Intel Xeon).", "anneals by molecular dynamics, and relaxations with a learned potential, and not DFT, 5 runs (91 to 119 atoms): 140 to 205 s each on one shared H100.", "r²SCAN+rVV10 start of a relaxation, with the learned potential PET-MAD choosing the steps, 25 runs (91 to 119 atoms): 77 to 1,417 s each on 16 vCPUs (AMD EPYC, Intel Xeon).", "r²SCAN+rVV10 relaxation of a molecule in the DFT code, with the learned potential PET-MAD choosing the steps, 2 runs (2 to 8 atoms): 13 to 34 s each on 8 vCPUs (AMD EPYC).", "r²SCAN+rVV10 single point of a molecule in the DFT code, with a search for lower electronic states, 2 runs (2 to 8 atoms): 14 to 34 s each on 8 vCPUs (AMD EPYC).", "search for a layer's weakest molecule with the learned potential PET-MAD and D3(BJ) (112 atoms): 31 s on 16 vCPUs (Intel Xeon).", "rev-vdW-DF2 single point, with a search for lower electronic states, 7 runs (84 to 119 atoms): 288 to 671 s each on 16 vCPUs (AMD EPYC, Intel Xeon).", "optB88-vdW single point, with a search for lower electronic states, 7 runs (84 to 119 atoms): 310 to 877 s each on 16 vCPUs (AMD EPYC, Intel Xeon).", "RPBE single point, with a search for lower electronic states, 7 runs (84 to 119 atoms): 297 to 1,106 s each on 16 vCPUs (AMD EPYC, Intel Xeon).", "rev-vdW-DF2 single point of a molecule in the DFT code, with a search for lower electronic states, 2 runs (2 to 8 atoms): 14 to 21 s each on 8 vCPUs (AMD EPYC).", "optB88-vdW single point of a molecule in the DFT code, with a search for lower electronic states, 2 runs (2 to 8 atoms): 14 to 20 s each on 8 vCPUs (AMD EPYC).", "RPBE single point of a molecule in the DFT code, with a search for lower electronic states, 2 runs (2 to 8 atoms): 7 to 12 s each on 8 vCPUs (AMD EPYC)."]}